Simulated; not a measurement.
{"formula": "Ni3Si", "space_group": "Pm-3m", "property": "relaxed structure and ground state", "method": {"name": "PBE0", "program": "dft", "in_general": "The crystal is relaxed with density functional theory in a plane-wave PAW code, using PBE0, a hybrid functional with a quarter of exact exchange, with spin. DFT starts from a learned potential's guess (PET-MAD or PET-OMat) where that lies near the starting structure, and from the starting structure too where the guess goes far. A few collinear magnetic orders are tried wherever a moment survives, and the relaxation keeps the starting symmetry unless such an order lowers it. All this is at 0 K, for perfectly ordered crystals, without zero-point energy, spin–orbit coupling, a Hubbard U or long-range dispersion forces. Here r²SCAN relaxes each crystal first and searches its magnetic orders. PBE0 then relaxes it again on a coarser k-mesh, and its energy is corrected to the usual mesh by the change that r²SCAN shows between the two. In HSE06, where we tested it, that leaves an error of about 2 meV per atom in an insulator, and up to 20 in a metal. Where both functionals give a crystal no moments and a gap of over 0.15 eV, and r²SCAN shows that the coarser mesh displaces its structure, that is corrected in the same way.", "caveats": ["Elemental Ni's magnetic order and energy are in doubt, since its d orbitals have several states. In our tests in HSE06, a ferromagnet of lower symmetry lay 0.05 eV per atom below the cubic one that was compared."]}, "notes": ["PBE0 began from r²SCAN's result, and ran on a coarser k-mesh. Its energy is corrected to the usual mesh by the change that r²SCAN shows between the two, which in a metal leaves it uncertain by 5 to 20 meV per atom.", "Elemental Ni's magnetic order and energy are in doubt, since its d orbitals have several states. In our tests in HSE06, a ferromagnet of lower symmetry lay 0.05 eV per atom below the cubic one that was compared."], "structure": {"cell": {"a": 3.459}, "sites": [["Ni", "3c", 0, 0.5, 0.5], ["Si", "1a", 0, 0, 0]], "relaxed_in": "PBE0", "starting_structure": "a calculated one from the Materials Project", "before_relaxation": {"space_group": "Pm-3m", "cell": {"a": 3.464}, "sites": [["Ni", "3c", 0, 0.5, 0.5], ["Si", "1a", 0, 0, 0]]}}, "values": {"volume_Å3_per_atom": 10.35, "density_g_per_cm3": 8.19, "formation_energy_eV_per_atom": -0.4, "band_gap_eV": 0.0, "magnetic_order": "none"}, "notes_on_the_results": {"notes": ["Relaxed Ni₃Si: space group Pm-3m, 4 atoms in the primitive cell, 10.35 Å³ per atom, 8.19 g/cm³", "Neighbours: Ni has 8 Ni at 2.45 Å and 4 Si at 2.45 Å [cuboctahedron]. Si has 12 Ni at 2.45 Å [cuboctahedron]. The shortest Si–Si distance is 3.46 Å.", "Formation energy: −0.400 eV per atom, from fcc Ni (space group Fm-3m, antiferromagnetic in the lowest state that our search found in PBE0, unlike the real metal) and Si (space group Fd-3m).", "Magnetism: no moments. No lower state with moments came from a search in r²SCAN, or from a start with high spins in PBE0.", "r²SCAN had relaxed the crystal to 10.40 Å³ per atom.", "Band gap (PBE0): none, so it is a metal."]}, "run_times": {"this_calculation": ["r²SCAN single point, 6 runs (4 atoms): from 2 s (686 k-points, light settings) to 8 s (686 k-points, spin-polarised, light settings) on 4 vCPUs, summing to 24 s.", "r²SCAN relaxation, 2 runs (4 atoms): 21 s (5,324 k-points, 4 steps) and 26 s (864 k-points, spin-polarised, 5 steps) on 4 vCPUs (AMD EPYC).", "PBE0 single point, 3 runs (4 atoms, 500 k-points): from 15 s to 47 s (spin-polarised) on 16 vCPUs (AMD EPYC), summing to 1.8 min.", "PBE0 relaxation (4 atoms, 500 k-points, 4 steps): 61 s on 16 vCPUs (Intel Xeon).", "Together these used 49 vCPU-minutes."]}}